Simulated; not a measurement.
{"formula": "Ti6GaSn", "space_group": "Amm2", "property": "relaxed structure and formation energy", "method": {"name": "r²SCAN", "program": "dft", "known_error": "On alloys and other crystals with few anions or none in our tests, it missed measured formation enthalpies by 0.05 eV per atom and volumes by 1.5% on average. Its competing phases and elements may have used any of our builds. Put on one zero, their energies agreed within 0.13 meV per atom in nine of ten, but about one magnetic run in fifty ended in another state."}, "notes": ["A learned potential took the relaxation's first steps, and DFT finished it. No distortion of lower symmetry was looked for, except any that an order of spins or orbitals brings, so the crystal may be unstable against one.", "The values with spin–orbit coupling rest on a further run, with no atom moved and the spins started along c. All the others leave it out.", "The hull is built from a list of measured and predicted phases of these elements, in the same method. Most of those were relaxed by a learned potential and then loosely by DFT, which in a few left the potential's cell as it was.", "In our tests the cohesive energies of 22 transition metals missed by 0.4 eV per atom on average, and a compound carries its elements' errors in proportion.", "The states at the Fermi level are averaged over about 0.1 eV.", "A label such as Ti1 counts that element's sites, in the structure's order.", "The formation energy is relative to ω-Ti (lower in r²SCAN than its usual form), α-Ga and grey Sn.", "r²SCAN puts grey tin, the reference for Sn, about 0.1 eV per atom too far below white tin, the metal (against the real difference in Mehl et al., arXiv:2010.07168). So a metal's formation energy can be about 0.1 eV too high for each Sn atom, as our fit to measured intermetallics also finds, with a wide scatter. That changes its energy above the hull only where elemental Sn is a competing phase."], "caution": "Some of these results are doubtful; see the notes after them.", "values": {"formation_energy_eV_per_atom": -0.324, "energy_above_hull_meV_per_atom": 21, "cohesive_energy_eV_per_atom": 4.6, "band_gap_eV": 0.0, "states_at_fermi_level_per_eV_per_atom": 0.88, "unenhanced_sommerfeld_coefficient_mJ_per_K2_per_mol_of_atoms": 2.06, "density_g_per_cm3": 5.72, "volume_Å3_per_atom": 17.25, "magnetic_order": "antiferromagnetic", "kind_of_order_is_decided_in_this_method": true, "net_moment_μB_per_formula_unit": 0.0, "formation_energy_with_spin_orbit_eV_per_atom": -0.324, "band_gap_with_spin_orbit_eV": 0.0, "states_at_fermi_level_with_spin_orbit_per_eV_per_atom": 0.88, "dimensions_of_bonding": 3, "is_polar": true, "nearest_neighbours_Å": {"Ti–Ti": 2.77, "Ti–Ga": 2.82, "Ti–Sn": 2.84}, "neighbours": {"Ti1": "8 Ti (2 at 2.77, 4 at 2.89 and 2 at 2.98 Å), 2 Sn at 2.98 Å and 2 Ga at 3.03 Å [anticuboctahedron]", "Ti2": "8 Ti (2 at 2.83, 4 at 2.86 and 2 at 2.92 Å), 2 Ga at 2.96 Å and 2 Sn at 3.03 Å [anticuboctahedron]", "Ti3": "8 Ti at 2.77 to 3.12 Å, 2 Ga at 2.82 and 2.92 Å and 2 Sn at 2.86 Å [anticuboctahedron]", "Ti4": "8 Ti at 2.81 to 3.24 Å, 2 Ga at 2.82 Å and 2 Sn at 2.84 and 2.90 Å [anticuboctahedron]", "Ga": "12 Ti at 2.82 to 3.03 Å [anticuboctahedron]", "Sn": "12 Ti at 2.84 to 3.03 Å [anticuboctahedron]"}, "lowest_mixture_of_other_formulas": [{"formula": "Ti3Ga", "space_group": "P6_3/mmc", "share_of_atoms": 0.5, "formation_energy_eV_per_atom": -0.346, "structure_is_from": "the Materials Project"}, {"formula": "Ti3Sn", "space_group": "Pm-3n", "share_of_atoms": 0.5, "formation_energy_eV_per_atom": -0.344, "structure_is_by_analogy": true}], "energy_above_that_mixture_meV_per_atom": 21}, "structure": {"cell": {"a": 4.676, "b": 6.045, "c": 9.762}, "sites": [["Ti", "2a", 0, 0, 0], ["Ti", "2b", 0.5, 0, 0.2881], ["Ti", "4d", 0, 0.2417, 0.7339], ["Ti", "4e", 0.5, 0.2321, 0.5501], ["Ga", "2a", 0, 0, 0.4749], ["Sn", "2b", 0.5, 0, 0.8106]], "relaxed_in": "r²SCAN", "before_relaxation": {"source": "a calculated one from the Open Quantum Materials Database", "space_group": "P-6m2", "cell": {"a": 5.794, "c": 4.695}, "sites": [["Ti", "3j", 0.5016, 0.4984, 0], ["Ti", "3k", 0.8353, 0.1647, 0.5], ["Ga", "1a", 0, 0, 0], ["Sn", "1d", "1/3", "2/3", 0.5]]}}, "notes_on_the_results": {"notes": ["The crystal's relaxation began in space group P-6m2 with 8 atoms in the primitive cell, and didn't keep that symmetry.", "Another structure of this formula, one from OQMD in space group P-6m2, lies 5 meV per atom above the crystal, which counts as a tie, and has nearly the same volume.", "Only some starts reach its moments, and DFT often gives such a metal moments that the real one lacks, so this one's may not be real.", "Against the structure on which the magnetic orders were first compared, the lowest one's relaxation strains the crystal by up to 4.2% and shifts atoms by up to 0.24 Å."]}, "run_times": {"relaxation_and_ground_state": ["The learned potential PET-MAD, first guess at the structure, which DFT may not use (8 atoms): 11 s on 4 vCPUs (Intel Xeon).", "r²SCAN single point, 12 runs: from 6 s (8 atoms, 288 k-points, light settings) to 59 s (16 atoms, 144 k-points, spin-polarised, light settings) on 4 vCPUs, summing to 5.0 min.", "r²SCAN single point, 3 runs (16 atoms, spin-polarised): from 19 s (144 k-points, light settings) to 43 s (550 k-points) on 16 vCPUs (AMD EPYC), summing to 83 s.", "r²SCAN relaxation, 2 runs (8 atoms, 392 k-points, 5 steps): 15 to 18 s each on 4 vCPUs (Intel Xeon 6975P-C).", "r²SCAN relaxation, 2 runs (spin-polarised): 35 s (8 atoms, 1,100 k-points, 5 steps) and 72 s (16 atoms, 144 k-points, 11 steps) on 16 vCPUs (AMD EPYC).", "r²SCAN single point (8 atoms, 80 k-points, spin-polarised): 70 s on 4 vCPUs (Intel Xeon 6975P-C).", "r²SCAN single point with band energies (16 atoms, 550 k-points, bands at 165 k-points, spin-polarised): 53 s on 16 vCPUs (AMD EPYC 9R45).", "r²SCAN single point with density of states (16 atoms, 90 k-points, 720-point k-mesh for the density of states, spin-polarised): 5 s on one H100 GPU.", "r²SCAN+SOC single point with density of states (16 atoms, 90 k-points, 720-point k-mesh for the density of states): 83 s on 16 vCPUs (AMD EPYC).", "Together these used 1.9 vCPU-hours and 5 s of an H100."]}}